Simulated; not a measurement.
{"formula": "Na2NpVO6", "space_group": "C2/m", "property": "altermagnetism and spin splitting", "method": {"name": "r²SCAN+U (U = 1 eV on Np and 1 eV on V)", "program": "dft", "known_error": "Its classing of a given order agreed with a second analysis for all 137 antiferromagnets in our tests, so it is as sure as the calculated order and structure."}, "notes": ["These values belong to the calculated collinear order, which may well not be the real one, and another order would have others.", "The values leave out spin–orbit coupling.", "The remaining notes are on the crystal's structure and ground state.", "The moments on neptunium are the spins alone, without the orbital moment, which opposes the spin and is usually as large or larger. The real moments on neptunium, and their order, may be quite different, or they may vanish.", "In our tests on oxides, the gap in r²SCAN with a U missed measured ones by 0.5 eV on average, and was about as often too wide as too narrow.", "With spin–orbit coupling a gap in r²SCAN+U is usually too narrow, so it needn't be nearer the real one than the gap without.", "r²SCAN+U can choose the wrong magnetic order, or give one to a crystal that really has none."], "structure": {"cell": {"a": 9.464, "b": 5.608, "c": 5.525, "beta": 124.75}, "sites": [["Na", "4i", 0.2527, 0, 0.7662], ["Np", "2a", 0, 0, 0], ["V", "2d", 0, 0.5, 0.5], ["O", "4i", 0.2731, 0, 0.3604], ["O", "8j", 0.0471, 0.2509, 0.7966]], "relaxed_in": "r²SCAN+U (U = 1 eV on Np and 1 eV on V)", "starting_structure": "a calculated one from the Alexandria database"}, "values": {"is_altermagnet": false, "largest_spin_moment_within_a_sphere_μB": 0.99}, "ground_state": {"method": "r²SCAN+U", "program": "dft", "energy_above_hull_meV_per_atom": 123, "magnetic_order": "antiferromagnetic"}, "notes_on_the_results": {"notes": ["In the calculated order, spins are opposed in all of the Np–V pairs at 3.89 Å and in half at 3.94 Å. The real crystal's pattern can be another.", "It isn't an altermagnet, since a translation takes one spin's atoms to the other's, which makes the two spins' bands the same at every k-point. None of the orders that were searched is one."]}}